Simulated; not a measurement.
{"material": "A free film of monoclinic (P2₁/c) HfO2 with (110) faces, 8 layers of cations thick, at its crystal's own lattice, with 3 × (O replaced by 2 F) on each face of the cell", "series": ["A free film of monoclinic (P2₁/c) HfO2 with (110) faces, 8 layers of cations thick, at its crystal's own lattice, with both faces ended alike. What changes is the ending.", "A free film of HfO2 with faces that come from the fluorite cube's {110}, 8 layers of cations thick, at its crystal's own lattice, with 3 × (O replaced by 2 F) on each face of the cell. What changes is the phase and its face.", "A free film of monoclinic (P2₁/c) HfO2 with (110) faces, 8 layers of cations thick, at its crystal's own lattice, with n × (O replaced by 2 F) on each face of the cell. What changes is the number n.", "A free film of a compound in the phase monoclinic (P2₁/c) with (110) faces, 8 layers of cations thick, at its crystal's own lattice, with 3 × (O replaced by 2 F) on each face of the cell. What changes is the compound."], "method": "Plane-wave PAW DFT in VASP 6.6.1, with static nuclei and a 600 eV cutoff, on a neutral periodic film of Hf16O26F12 with 14 Å of vacuum and a dipole correction. It was cut from the crystal's r²SCAN+rVV10 structure (indexed on a cell of 5.087, 5.183 and 5.249 Å at 90.0°, 99.3° and 90.0°), with a face of 5.249 × 7.262 Å at 96.5°. Energies are on a 2×1 k-mesh that is shifted off Γ. Levels are on a 2×2 one with Γ, which can miss a band's edge, and so are HSE06's energies, as differences from r²SCAN+rVV10's. One-shot HSE06 is HSE06's energy and levels on r²SCAN+rVV10's orbitals, without self-consistency. There is no vibrational energy, substrate or electrode. The learned potential PET-MAD, with an electrostatic term of ours, relaxed 1218 arrangements of a face on 3 cuts of the crystal, with the inside held, and then 73 whole films. With its steps, r²SCAN+rVV10 relaxed 9 structures, and this is the lowest that keeps the phase. The others ended +0.22, +0.73, +0.77, +0.80, +0.88, +1.25, +1.37 and +1.47 eV from it. No larger cell was searched, and no other phase unless the film fell into it. Every atom was free, with no symmetry. The other functionals' values are single points on that structure and on its crystal's. By our own marks, a film keeps its phase if at most a twentieth of its middle layers' bonds break, as few are new, and as vectors they lie within 0.42 Å of the crystal's on average. A bond that moves by over 1.2 Å counts as broken.", "known_errors": ["We have no measured energy for this sort of ending.", "The crystals' ionisation energies in HSE06, one-shot or self-consistent, against 9 from photoemission on oxides and GaN: 7% off on average (our mark is 10%), and 3 are too large in size; the changes between them are 71% off (mark 50%), and 24 of 27 go the right way. This missed our marks.", "A search with twice the effort, from another seed, found a lower form, by over 0.02 J/m², in 3 of 34 films with an ending or moved ions that keep their phase. The largest gain was 0.09 J/m², or 8% of their mean surface energy.", "The records give the forms so found, but a film with no such start may have missed as much.", "In PBEsol, Quantum ESPRESSO's energies for each area differ from VASP's by 1.1% on average, in 82 of our bare films.", "On average over the 348 of our bare HfO2 films that had both, one-shot HSE06 differs from self-consistent HSE06 by 0.3% in the energy for each area, +0.05 eV (+0.6%) in the ionisation energy and +0.13 eV (+2.5%) in the gap.", "Another code, our DFT code, with its own PAW files, puts the polar, antipolar and tetragonal crystals' r²SCAN+rVV10 energies over the monoclinic's within 2.1 meV per cation of VASP's, and within 3.5%."], "thickness_at_the_crystal's_density_nm": 1.44, "r²SCAN+rVV10_phase": "Of the 73 bonds that its middle has as cut, it has broken 1, and it has made 0 new. As vectors they lie 0.08 Å from the crystal's. The coordination there is 6.7. So it keeps its phase.", "energies": {"about": "The film's energy over that of its crystal and the gases, for the area of its two faces, so it's their mean. The cell takes up 12 HF and gives off 6 H2O, as free molecules at 0 K.", "surface_energy_J_per_m2": {"r²SCAN+rVV10": -0.818, "r²SCAN": -0.99, "PBEsol": -0.789, "LDA": -0.871, "one-shot HSE06": -0.863}, "the_compound's_usual_phase": "monoclinic (P2₁/c)", "the_film's_energy_over_that_phase's_crystal_and_the_gases_meV_per_cation": {"r²SCAN+rVV10": -241.8, "r²SCAN": -292.7, "PBEsol": -233.2, "LDA": -257.3, "one-shot HSE06": -255.0}, "coverage": "7.92 × (O replaced by 2 F) per nm²", "energy_of_the_change_from_the_bare_film_eV": {"for": "each (O replaced by 2 F)", "r²SCAN+rVV10": -2.142, "r²SCAN": -2.09, "PBEsol": -1.827, "LDA": -2.041, "one-shot HSE06": -1.874, "methods_agree_on_the_sign": "yes"}}, "r²SCAN+rVV10_stress": {"about": "The film's stress beyond its crystal's, as the mean of its two faces. It's positive where a face would shrink, and x is along the cell's first axis.", "surface_stress_N_per_m": {"xx": 1.04, "yy": 1.01, "xy": 0.28}}, "levels_eV": {"the_top's_vacuum_over_the_bottom's": {"r²SCAN+rVV10": -0.33, "r²SCAN": -0.33, "PBEsol": -0.29, "LDA": -0.28}, "about_the_edges": "Against the vacuum beside each face. The film's own edges are its last filled and first empty levels, wherever in the film they lie. The crystal's edges are those of the bulk, placed by the mean potential at the middle layers' cations, so they leave out surface states and confinement.", "the_film's_own_edges": {"r²SCAN+rVV10": {"top": {"ionisation_energy": 9.16, "electron_affinity": 4.44}, "bottom": {"ionisation_energy": 9.49, "electron_affinity": 4.77}, "gap": 4.72}, "one-shot HSE06": {"top": {"ionisation_energy": 9.91, "electron_affinity": 3.97}, "bottom": {"ionisation_energy": 10.24, "electron_affinity": 4.3}, "gap": 5.94}}, "the_crystal's_edges": {"r²SCAN+rVV10": {"top": {"ionisation_energy": 9.24, "electron_affinity": 4.69}, "bottom": {"ionisation_energy": 9.57, "electron_affinity": 5.01}, "gap": 4.56}, "one-shot HSE06": {"top": {"ionisation_energy": 9.98, "electron_affinity": 4.22}, "bottom": {"ionisation_energy": 10.3, "electron_affinity": 4.55}, "gap": 5.75}}, "change_in_the_crystal's_ionisation_energy_from_the_bare_film_as_the_faces'_mean": {"r²SCAN+rVV10": 3.22, "one-shot HSE06": 3.21, "methods_agree_on_the_sign": "yes"}}, "r²SCAN+rVV10_structure": {"about": "Coordinations are Hoppe's effective ones, with their weighted bond lengths. An anion's charge is Bader's, with its hydrogens'. A face's anions are those down to 1.2 Å under its outer layer of cations.", "space_group_within_0.05_A": "P1", "its_cut_leaves_two_like_faces": false, "the_crystal": {"coordination": 6.8, "bond_A": 2.125, "bader_charge_e": 2.65, "anions": ["4 O on 3 cations at 2.08 Å, -1.30 e", "4 O on 4 cations at 2.19 Å, -1.35 e"]}, "layers_of_cations_from_the_top": {"coordination": [6.4, 6.7, 6.8, 6.7, 6.7, 6.7, 6.6, 6.4], "bond_A": [2.088, 2.116, 2.126, 2.122, 2.122, 2.119, 2.116, 2.071], "bader_charge_e": [2.75, 2.71, 2.67, 2.65, 2.65, 2.66, 2.67, 2.75]}, "each_face's_anions_and_any_foreign_ones_inside": {"top": ["1 F on 1 cation at 1.88 Å, -0.65 e", "5 F on 2 cations at 2.13 Å, -0.74 e", "2 O on 4 cations at 2.16 Å, -1.32 e"], "bottom": ["1 F on 1 cation at 1.88 Å, -0.65 e", "5 F on 2 cations at 2.10 Å, -0.73 e", "1 O on 2 cations at 1.93 Å, -1.19 e", "2 O on 4 cations at 2.21 Å, -1.36 e"]}, "cell_A": [[5.249, 0.0, 0.0], [-0.822, 7.215, 0.0], [0.0, 0.0, 31.8]], "fractional_positions": {"F": "0.6020 0.4953 0.7805; 0.3506 0.7109 0.7281; 0.8561 0.2953 0.7201; 0.8805 0.7530 0.7200; 0.3513 0.2652 0.7149; 0.5353 0.9337 0.6706; 0.7844 0.4454 0.3301; 0.9575 0.7946 0.2923; 0.4822 0.8960 0.2679; 0.1342 0.2672 0.2663; 0.6259 0.2597 0.2651; 0.9104 0.9827 0.2195", "Hf": "0.6330 0.5112 0.7218; 0.1807 0.7626 0.6706; 0.0943 0.2863 0.6644; 0.6245 0.4990 0.6152; 0.7023 0.9726 0.6110; 0.1610 0.7986 0.5536; 0.2513 0.2709 0.5445; 0.6974 0.0112 0.5037; 0.7887 0.4877 0.4975; 0.2451 0.3114 0.4371; 0.3308 0.7904 0.4325; 0.7751 0.5290 0.3918; 0.8604 0.0040 0.3831; 0.3195 0.8178 0.3254; 0.4009 0.3092 0.3167; 0.8551 0.0520 0.2754", "O": "0.4049 0.5248 0.6687; 0.9112 0.5327 0.6650; 0.0454 0.0039 0.6545; 0.7493 0.2445 0.6286; 0.3805 0.7490 0.6081; 0.2629 0.3269 0.6076; 0.8754 0.7355 0.6012; 0.4707 0.0336 0.5600; 0.9684 0.0462 0.5590; 0.6110 0.4325 0.5535; 0.1270 0.5244 0.5360; 0.8249 0.7614 0.5138; 0.3342 0.8524 0.4951; 0.9804 0.2415 0.4912; 0.4806 0.2487 0.4888; 0.5499 0.5498 0.4465; 0.0509 0.5591 0.4444; 0.6936 0.9485 0.4412; 0.2069 0.0391 0.4204; 0.8993 0.2764 0.4016; 0.4184 0.3657 0.3807; 0.0554 0.7559 0.3772; 0.5585 0.7637 0.3768; 0.6201 0.0590 0.3331; 0.1223 0.0778 0.3299; 0.3277 0.5626 0.3100"}}, "notes_on_the_results": {"doubts": ["It lies on another cut of the crystal than the one that breaks the fewest bonds, on which it ended higher or left its phase. Its cut leaves part of a rumpled layer on each face, so each of its layers here joins parts of two. Like films may lie on either cut, and a difference between them can be mainly due to that.", "The bare film that its change counts from lies on another cut of the crystal, so that change includes rearranging the film from one cut to the other."]}, "run_times": ["a crystal's r²SCAN+rVV10 relaxation in VASP, with steps from PET-MAD (12 atoms): 473 s on 16 vCPUs (AMD EPYC).", "a search of the faces with the learned potential PET-MAD, 8 runs (48 to 54 atoms): 143 to 313 s each on 16 vCPUs (AMD EPYC, Intel Xeon).", "a film's r²SCAN+rVV10 relaxation in VASP, with steps from PET-MAD, 10 runs (48 to 54 atoms): 384 to 1,041 s each on 16 vCPUs (AMD EPYC, Intel Xeon).", "relaxations with the learned potential PET-MAD, 5 runs (48 to 54 atoms): 19 to 36 s each on 8 vCPUs (AMD EPYC, Intel Xeon).", "a film's single points in VASP, in r²SCAN+rVV10, r²SCAN, PBEsol and the LDA, with Bader's charges by critic2, 2 runs (48 to 54 atoms): 893 to 1,198 s each on 16 vCPUs (AMD EPYC).", "a film's one-shot HSE06 single point in VASP, after one in r²SCAN+rVV10, 2 runs (48 to 54 atoms): 683 to 1,430 s each on 16 vCPUs (AMD EPYC).", "a crystal's single points in VASP, in r²SCAN+rVV10, r²SCAN, PBEsol and the LDA, with Bader's charges by critic2 (12 atoms): 161 s on 8 vCPUs (AMD EPYC).", "a crystal's one-shot HSE06 single point in VASP, after one in r²SCAN+rVV10, 2 runs (12 atoms): 135 to 168 s each on 8 vCPUs (AMD EPYC).", "a crystal's single points in VASP, in r²SCAN+rVV10, r²SCAN, PBEsol and the LDA, with Bader's charges by critic2 (12 atoms): 176 s on 16 vCPUs (AMD EPYC).", "a film's HSE06 single point in VASP, after one in r²SCAN+rVV10 (48 atoms): 2,405 s on 32 vCPUs (Intel Xeon).", "a crystal's HSE06 single point in VASP, after one in r²SCAN+rVV10 (12 atoms): 1,142 s on 32 vCPUs (AMD EPYC).", "a molecule's r²SCAN+rVV10 relaxation in VASP, and its single points in the other functionals, 2 runs (2 to 3 atoms): 457 to 496 s each on 16 vCPUs (AMD EPYC)."]}